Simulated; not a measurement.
{"formula": "Ag2ZnGeS4", "space_group": "I-4", "property": "point defect", "of": {"defect": "N on S's site"}, "method": {"name": "HSE06 supercell at one k-point, with the atoms held where r²SCAN left them after a search in PBEsol, and corrected for its size", "program": "VASP 6.6.1, with our DFT code for the band gap and the permittivities, and pydefect 0.10.1 for the correction", "known_error": "Only two deep acceptors' levels were checked, which were 0.06 and 0.13 eV deeper than measured."}, "notes": ["Charges from +3 to −1 were calculated, in a supercell of 48 atoms whose images lie 10.5 Å apart. There, at one mean-value k-point, away from Γ, VASP relaxed 16 defect structures with PBEsol, and then, with r²SCAN, the best at each charge that the defect held. A relaxation stops, often at its first step in the second functional, once it is predicted to gain under 4 meV more in the first or 8 meV in the second, and that gain is counted. One that runs out of steps may have up to 50 meV left. The size correction (after Kumagai and Oba) uses a static permittivity of 9.1 to 9.2 by axis.", "Only the nearest neighbours are listed, so longer bonds may be left out.", "The remaining notes are on the crystal's structure and ground state.", "r²SCAN puts Cu's and Ag's filled d levels too high, so such a compound's gap is typically 0.6 to 1.1 eV too narrow, and can close."], "caution": "Some of these results are doubtful; see the notes after them.", "values": {"host_band_gap_eV": 2.16, "stable_charges": [0, -1], "transition_levels": [{"charges": "0/-1", "above_valence_band_eV": 0.62, "below_conduction_band_eV": 1.54}]}, "structure": {"cell": {"a": 5.743, "c": 10.414}, "sites": [["Ag", "2a", 0, 0, 0], ["Ag", "2c", 0, 0.5, 0.25], ["Zn", "2b", 0, 0, 0.5], ["Ge", "2d", 0, 0.5, 0.75], ["S", "8g", 0.2101, 0.2598, 0.6275]], "relaxed_in": "r²SCAN", "starting_structure": "a calculated one from the Materials Project"}, "ground_state": {"method": "r²SCAN", "program": "our DFT code", "energy_above_hull_meV_per_atom": 0, "magnetic_order": "none"}, "notes_on_the_results": {"notes": ["VASP then ran HSE06 on four of the defect's structures and on the perfect cell, with the atoms held. Those are the states that were stable in r²SCAN or might become so, and the hybrid hasn't tested any other charge. The valence-band top is the perfect cell's highest level, moved by r²SCAN's step from its k-point to the true top, and the gap of 2.2 eV is HSE06's by our DFT code.", "As the Fermi level rises through the gap, the defect's charge goes from 0 to −1. (0/−1) lies 0.62 eV above the valence-band top and 1.54 eV below the conduction-band bottom. No positive state was found to be stable in the gap (though the crossing (+2/0) lies only 0.07 eV inside the valence band).", "Counting from the valence-band top, the study from r²SCAN's energies, in the same gap, has (0/−1) at 0.75 eV.", "At a charge of −1, it has 1 Ge at 1.80 Å, 1 Zn at 1.93 Å and 2 Ag at 2.23 to 2.27 Å, where S had 1 Ge at 2.23 Å, 1 Zn at 2.33 Å and 2 Ag at 2.54 to 2.57 Å. At a charge of 0, with one unpaired electron and 46% of the atoms' spin on one N, it has 1 Ge at 1.86 Å, 1 Zn at 1.98 Å and 2 Ag at 2.19 to 2.23 Å, where S had 1 Ge at 2.23 Å, 1 Zn at 2.33 Å and 2 Ag at 2.54 to 2.57 Å.", "At a charge of +2, HSE06 leaves a force of 0.9 eV/Å, net of any in the perfect cell, on an atom of a localised state that misses being stable by 0.15 eV, so that state might gain up to some tenths of an eV by relaxing."]}, "run_times": {"this_property": ["Our DFT code, r²SCAN single point (8 atoms, 4×4×4 k-mesh): 9 s on 4 vCPUs (Intel Xeon Platinum 8375C).", "Our DFT code, HSE06 single point with band energies (8 atoms, 5×5×5 k-mesh, bands at 2 k-points): 73 s on 16 vCPUs (AMD EPYC).", "Our DFT code, r²SCAN single point with band energies (8 atoms, 5×5×5 k-mesh, bands at 4 k-points): 8 s on 4 vCPUs (AMD EPYC).", "Our DFT code, r²SCAN DFPT Γ-point phonons, permittivity and Born charges with their ground state (8 atoms, 128 k-points, further k-points of its own for the field's response): 2.9 min on 4 vCPUs (Intel Xeon Platinum 8375C).", "pydefect, finite-size charge corrections, 25 runs: 1 to 3 s each on 4 vCPUs, summing to 53 s.", "Its runs, timed or not, include those on the perfect crystal, and the semilocal search for the defect's structures."]}}